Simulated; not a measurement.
{"formula": "MgNi5Al4", "space_group": "P4/mmm", "property": "Bader charges", "method": {"name": "r²SCAN, with Bader's analysis of the density", "program": "our DFT code", "known_error": "In our tests on over 100 crystals, our DFT code's and VASP's mean charges of an element differed by 0.01 e in the median, and by about 0.3 e at most, in perchlorates, where our DFT code's match a calculation with all the electrons."}, "notes": ["Sites are numbered by element in the order of the structure's list, and are given only where an element's atoms differ by 0.05 e or more.", "A Bader charge is not an oxidation state: in a salt it's usually smaller, and in an alloy it also counts how the atoms share the space.", "Our own script averages the atoms' charges, and gives any maximum of the density on a bond between two like atoms of a non-metal or metalloid to those atoms.", "Electrons between the atoms, as in an electride, count as an atom's unless the density has a maximum there."], "structure": {"cell": {"a": 2.865, "c": 14.799}, "sites": [["Mg", "1a", 0, 0, 0], ["Ni", "1d", 0.5, 0.5, 0.5], ["Ni", "2h", 0.5, 0.5, 0.1179], ["Ni", "2h", 0.5, 0.5, 0.3076], ["Al", "2g", 0, 0, 0.2088], ["Al", "2g", 0, 0, 0.4034]], "relaxed_in": "r²SCAN", "starting_structure": "a calculated one from the Alexandria database"}, "values": {"mean_charges_e": {"Mg": 1.56, "Ni": -1.82, "Al": 1.88}, "charges_of_unlike_sites_e": {"Ni1": -1.87, "Ni2": -1.8, "Ni3": -1.81}, "mean_basin_volumes_Å3": {"Mg": 5.5, "Ni": 18.6, "Al": 5.8}}, "ground_state": {"method": "r²SCAN", "program": "our DFT code", "energy_above_hull_meV_per_atom": 4, "magnetic_order": "none"}, "run_times": {"this_property": ["Our DFT code, r²SCAN single point with Bader charges (10 atoms, 864 k-points): 37 s on 4 vCPUs (AMD EPYC)."]}}